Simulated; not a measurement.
{"formula": "SrHfAs2", "space_group": "R-3m", "property": "band gap", "method": {"name": "HSE06, without phonons or spin–orbit coupling, but for the values that name the coupling", "program": "dft", "known_error": "In our tests HSE06 closed several narrow gaps, of up to 0.3 eV, and an optical one of 0.75 eV. A zero can also be false where the real crystal has a lower symmetry."}, "structure": {"cell": {"a": 4.019, "c": 21.134}, "sites": [["Sr", "3a", 0, 0, 0], ["Hf", "3b", 0, 0, 0.5], ["As", "6c", 0, 0, 0.2368]], "relaxed_in": "r²SCAN", "starting_structure": "a calculated one from the Alexandria database"}, "values": {"band_gap_eV": 0.0, "band_gap_with_spin_orbit_eV": 0.0}, "ground_state": {"method": "r²SCAN", "program": "dft", "energy_above_hull_meV_per_atom": 0, "band_gap_eV": 0.0, "band_gap_with_spin_orbit_eV": 0.0, "magnetic_order": "none"}, "notes_on_the_results": {"notes": ["The valence and conduction bands overlap, by at least 0.55 eV.", "When HSE06 is made self-consistent with spin–orbit coupling, any gap is still under 0.05 eV."]}, "run_times": {"this_property": ["HSE06 single point with band energies (4 atoms, 196 k-points, bands at 2 k-points): 21 s on 16 vCPUs (AMD EPYC).", "HSE06+SOC single point with band energies (4 atoms, 196 k-points, bands at 1 k-point): 2.3 min on 16 vCPUs (AMD EPYC).", "Together these used 43 vCPU-minutes."]}}